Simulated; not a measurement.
{"formula": "Sr2Ir3PdSb4", "space_group": "P-4m2", "property": "Mössbauer parameters", "of": {"nucleus": "193Ir"}, "method": {"name": "r²SCAN", "program": "dft", "known_error": "These runs use's own PAW data, which differ from the ground state's."}, "notes": ["Spin–orbit coupling is left out, which can move the gradients at and beside Ir and Sb. In our tests it moved some heavy elements' by next to nothing, and Bi's in Bi₂Se₃ by over half."], "caution": "Some of these results are doubtful; see the notes after them.", "values": {"sites": {"Ir1": {"isomer_shift_mm_per_s": -0.75, "quadrupole_splitting_mm_per_s": -0.37, "Vzz_1e21_V_per_m2": -2.42, "asymmetry": 0, "Vzz_axis": "along c"}, "Ir2": {"isomer_shift_mm_per_s": 0.02, "quadrupole_splitting_mm_per_s": -0.79, "Vzz_1e21_V_per_m2": -5.09, "asymmetry": 0.21, "Vzz_axis": "along c (towards a neighbouring Sb)"}}, "mean_isomer_shift_mm_per_s": -0.24}, "structure": {"cell": {"a": 4.655, "c": 10.369}, "sites": [["Sr", "2g", 0, 0.5, 0.2489], ["Ir", "1a", 0, 0, 0], ["Ir", "2g", 0, 0.5, 0.6196], ["Pd", "1b", 0.5, 0.5, 0], ["Sb", "1c", 0.5, 0.5, 0.5], ["Sb", "1d", 0, 0, 0.5], ["Sb", "2g", 0, 0.5, 0.8714]], "relaxed_in": "r²SCAN", "starting_structure": "a calculated one from the Alexandria database"}, "ground_state": {"method": "r²SCAN", "program": "dft", "energy_above_hull_meV_per_atom": 17, "magnetic_order": "none"}, "notes_on_the_results": {"notes": ["The parameters are for atoms at rest. Velocities are for the γ ray of 73 keV. The splitting has the sign of eQVzz, for the ground level's tabulated quadrupole moment Q of +751 mb (Stone, IAEA, INDC(NDS)-0833, 2021). A site's number counts its element's sites in the structure's order.", "At Ir1, a coarser mesh of k-points changes the quadrupole splitting by 0.02 mm/s.", "By Löwdin's projections in the DFT code, Ir1's d orbitals hold 8.27 electrons, and dxy + dx²−y² − (dxz + dyz)/2 − dz² is −0.16, with z along the axis of Vzz; Ir2's d orbitals hold 8.25 electrons, and dxy + dx²−y² − (dxz + dyz)/2 − dz² is −0.14, with z along the axis of Vzz. These counts move charge from anions to cations, so they compare only between sites with like neighbours, and to about 0.03 electron. A positive imbalance makes Vzz more positive, but uneven p orbitals, which aren't counted, often outweigh it.", "The isomer shift is against Ir metal, from the density at the nucleus by a straight line that is fitted to the measured shifts of 7 sites. So few sites make the known error itself unsure, and five of them are complex ions, which we calculated in salts of our own choice."]}, "run_times": {"this_property": ["r²SCAN single point with electric field gradients (10 atoms, 1,800 k-points): 1.8 min on 4 vCPUs (Intel Xeon).", "r²SCAN single point with electric field gradients on a coarser k-mesh as a check (10 atoms, 784 k-points): 1.8 min on 4 vCPUs (Intel Xeon).", "r²SCAN single point (10 atoms, 384 k-points): 47 s on 4 vCPUs (AMD EPYC).", "Together these used 18 vCPU-minutes."]}}